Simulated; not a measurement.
{"formula": "LaInIrO6", "space_group": "P-31c", "property": "lattice thermal conductivity", "of": {"temperature_K": 300}, "method": {"name": "harmonic phonons by finite displacements in r²SCAN", "program": "Our DFT code for the forces and phonopy 4.13 for the interpolation, with our own scripts for the force constants and sums", "known_error": "In our tests of r²SCAN, 11 of 136 crystals with a measured structure had an imaginary mode, and in 7 crystals whose lowest mode was at 20i to 73i cm⁻¹, VASP's lay within 9 cm⁻¹ of it."}, "notes": ["Its magnetic state has less symmetry than its space group, as has any distortion that comes with it, which can split modes, and where it makes two kinds of one named point, the softer is listed.", "The values leave out spin–orbit coupling.", "The remaining notes are on the crystal's structure and ground state.", "The magnetic orders were compared without spin–orbit coupling, which is strong on Ir, and can change which is lowest.", "r²SCAN can choose the wrong magnetic order, or give one to a crystal that really has none."], "caution": "The crystal's structure or ground state is in some doubt; see the notes after the results.", "structure": {"cell": {"a": 5.408, "c": 10.142}, "sites": [["La", "2b", 0, 0, 0], ["In", "2c", "1/3", "2/3", 0.25], ["Ir", "2d", "2/3", "1/3", 0.25], ["O", "12i", 0.0323, 0.3807, 0.6421]], "relaxed_in": "r²SCAN", "starting_structure": "a calculated one from the Alexandria database"}, "values": {"conductivity_W_per_m_K": null}, "ground_state": {"method": "r²SCAN", "program": "our DFT code", "energy_above_hull_meV_per_atom": 42, "magnetic_order": "antiferromagnetic", "kind_of_order_is_decided_in_this_method": false}, "notes_on_the_results": {"notes": ["No conductivity was calculated, since the Boltzmann equation needs every phonon to be real.", "There are imaginary modes at 2 of the 6 wavevectors that were calculated. The lowest calculated mode is 14i cm⁻¹ at M. It has 50% of its kinetic energy on La, 25% on In, 13% on O and 12% on Ir. La moves furthest. So the crystal would probably distort at 0 K, unless zero-point motion prevents it. Heat can make such a structure stable, which harmonic phonons can't show.", "The remaining notes are on the crystal's structure and ground state.", "The magnetic order is undecided, since the states that were compared may fill their orbitals differently.", "Without a U, the gap in r²SCAN of a compound with moments on an open d shell can be several times too narrow."]}, "run_times": {"this_property": ["Our DFT code, r²SCAN single point, 134 runs (spin-polarised): from 37 s (36 atoms, 120 k-points) to 2.9 min (72 atoms, 60 k-points) on 16 vCPUs, summing to 4.1 h.", "Our DFT code, PBEsol+U single point, 3 runs (36 atoms, spin-polarised): from 8 s (24 k-points) to 22 s (96 k-points) on 16 vCPUs (AMD EPYC), summing to 51 s.", "Our DFT code, PBEsol+U relaxation (36 atoms, 45 k-points, spin-polarised, 6 steps): 27 s on 16 vCPUs (AMD EPYC).", "Our DFT code, PBEsol+U single point with band energies, 3 runs (36 atoms, 84 k-points, spin-polarised): from 37 s (bands at 25 k-points) to 66 s (bands at 95 k-points) on 16 vCPUs (AMD EPYC), summing to 2.4 min.", "Our DFT code, PBEsol+U DFPT permittivity and Born charges with their ground state (36 atoms, 84 k-points, further k-points of its own for the field's response, spin-polarised): 4.3 min on 16 vCPUs (AMD EPYC).", "phonopy, phonon spectrum and thermal properties from given force constants (18 atoms): 7 s on 4 vCPUs (AMD EPYC).", "phonopy, phonon density of states from given force constants (18 atoms): 3 s on 4 vCPUs (AMD EPYC).", "Together these used 67 vCPU-hours."]}}